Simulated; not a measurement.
{"formula": "Sc3Ir6Si5", "space_group": "Pmmn", "property": "electric field gradients and quadrupole couplings", "method": {"name": "r²SCAN", "program": "dft", "known_error": "These runs use's own PAW data, which differ from the ground state's."}, "notes": ["The gradients are for atoms at rest. Vzz is the tensor's principal value of largest size. A coupling is the size of eQVzz/h, for the isotope's tabulated quadrupole moment Q (Stone, IAEA, INDC(NDS)-0833, 2021). A site's number counts its element's sites in the structure's order.", "Spin–orbit coupling is left out, which can move the gradients at and beside Ir. In our tests it moved some heavy elements' by next to nothing, and Bi's in Bi₂Se₃ by over half."], "caution": "Some of these results are doubtful; see the notes after them.", "structure": {"origin_choice": 2, "cell": {"a": 3.986, "b": 12.156, "c": 8.717}, "sites": [["Sc", "2a", 0.25, 0.25, 0.2435], ["Sc", "4e", 0.25, 0.5523, 0.2569], ["Ir", "2b", 0.25, 0.75, 0.1174], ["Ir", "2b", 0.25, 0.75, 0.4701], ["Ir", "4e", 0.25, 0.0865, 0.5118], ["Ir", "4e", 0.25, 0.5647, 0.9078], ["Si", "2a", 0.25, 0.25, 0.6909], ["Si", "4e", 0.25, 0.1292, 0.9623], ["Si", "4e", 0.25, 0.5944, 0.6407]], "relaxed_in": "r²SCAN", "starting_structure": "a calculated one from the Alexandria database"}, "values": {"sites": {"Sc1": {"Vzz_1e21_V_per_m2": 2.12, "asymmetry": 0.6, "isotope": "45Sc", "quadrupole_coupling_size_MHz": 11.3, "highest_NQR_line_MHz": 2.33}, "Sc2": {"Vzz_1e21_V_per_m2": -2.46, "asymmetry": 0.01, "isotope": "45Sc", "quadrupole_coupling_size_MHz": 13.1, "highest_NQR_line_MHz": 2.8}, "Ir1": {"Vzz_1e21_V_per_m2": -23.6, "asymmetry": 0.18, "Vzz_axis": "along b", "isotope": "191Ir", "quadrupole_coupling_size_MHz": 465, "highest_NQR_line_MHz": 234}, "Ir2": {"Vzz_1e21_V_per_m2": 19.2, "asymmetry": 0.85, "Vzz_axis": "along c", "isotope": "191Ir", "quadrupole_coupling_size_MHz": 379, "highest_NQR_line_MHz": 211}, "Ir3": {"Vzz_1e21_V_per_m2": 9.54, "asymmetry": 0.67, "Vzz_axis": "at 58° to its shortest bond (to Si)", "isotope": "191Ir", "quadrupole_coupling_size_MHz": 188, "highest_NQR_line_MHz": 101}, "Ir4": {"Vzz_1e21_V_per_m2": -11.3, "asymmetry": 0.11, "Vzz_axis": "at 23° to its shortest bond (to Si)", "isotope": "191Ir", "quadrupole_coupling_size_MHz": 223, "highest_NQR_line_MHz": 112}, "Si1": {"Vzz_1e21_V_per_m2": -2.11, "asymmetry": 0.4}, "Si2": {"Vzz_1e21_V_per_m2": 3.58, "asymmetry": 1.0}, "Si3": {"Vzz_1e21_V_per_m2": -2.4, "asymmetry": 0.77}}}, "ground_state": {"method": "r²SCAN", "program": "dft", "energy_above_hull_meV_per_atom": 35, "magnetic_order": "none"}, "notes_on_the_results": {"notes": ["By Löwdin's projections in the DFT code, Ir1's d orbitals hold 8.09 electrons, and dxy + dx²−y² − (dxz + dyz)/2 − dz² is −0.07, with z along the axis of Vzz; Ir2's d orbitals hold 8.09 electrons, and dxy + dx²−y² − (dxz + dyz)/2 − dz² is −0.03, with z along the axis of Vzz; Ir4's d orbitals hold 8.13 electrons, and dxy + dx²−y² − (dxz + dyz)/2 − dz² is −0.07, with z along the axis of Vzz. These counts move charge from anions to cations, so they compare only between sites with like neighbours, and to about 0.03 electron. A positive imbalance makes Vzz more positive, but uneven p orbitals, which aren't counted, often outweigh it.", "The gradient at Ir1, Ir2, Ir3 and Ir4 is less sure than the known error says.", "At Sc1, Sc2, Si1, Si2 and Si3, a coarser mesh of k-points may change the gradient by up to a quarter, or by 0.04 × 10²¹ V/m² where it is small.", "Where the asymmetry is near 1, Vzz's sign and axis say little."]}, "run_times": {"this_property": ["r²SCAN single point with electric field gradients (28 atoms, 216 k-points): 55 s on 4 vCPUs (Intel Xeon).", "r²SCAN single point with electric field gradients on a coarser k-mesh as a check (28 atoms, 144 k-points): 75 s on 4 vCPUs (Intel Xeon).", "r²SCAN single point (28 atoms, 216 k-points): 57 s on 16 vCPUs (AMD EPYC).", "Together these used 24 vCPU-minutes."]}}